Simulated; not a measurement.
{"fragment": "CH2CC", "formula": "C3H2", "face": "CoSi(100)", "about": "Part of a network of reactions for the thermal atomic layer deposition of CoSi on itself. The slab was cut from the crystal at rev-vdW-DF2's lattice (a = 4.419 Å), and is 7.5 Å thick, with its lowest 50% of atoms held and Co and Si outermost. In rev-vdW-DF2 it had the lowest surface energy, by only 1 to 3%, of 29 endings of 6 low-index faces that aren't polar, each in its smallest cell, at chemical potentials midway between those of the film's equilibria with its two neighbouring solids. In rev-vdW-DF2's tests of this slab with Cl, CO and an adatom, a finer k-mesh than the energies' moved an energy of adsorption by up to 0.008 eV (0.5%), a wider cell (where the site was the same) by 0.005 eV (0.3%), and more held layers by 0.01 eV (0.7%), where the percentages are of those energies' mean size. The clean slab has no moment in rev-vdW-DF2, but r²SCAN+rVV10 has a magnetic state that is 20 meV an atom lower, which isn't used.", "method": "Plane-wave PAW DFT. rev-vdW-DF2 made the structures and vibrations, from starts that learned potentials proposed, and r²SCAN+rVV10, optB88-vdW and RPBE are single points on those structures. optB88-vdW is close kin to rev-vdW-DF2, so their agreement shows little, and RPBE has no dispersion, so it binds large fragments too weakly. A star marks what is adsorbed. Each fragment is alone in its cell on a clean face, where a film that grows is crowded and rough. Energies are electronic, with no zero-point energy unless they say so. The slab is Co48Si48, with its lowest 48 atoms held, in a cell of 1.17 nm² by 25 Å, with a dipole correction. Its k-mesh is 2×2 shifted for structures and 3×3 for energies, which are extrapolated from a Gaussian smearing of 0.2 eV. Each energy had a search for lower electronic states. rev-vdW-DF2's also tested for a magnet, and the other methods have spin only where it found one. Free molecules and solids were relaxed in rev-vdW-DF2 too, in cells and meshes of their own, and each method has one cutoff for them and the slab. Atoms count as bonded within 1.22 times the sum of their covalent radii plus 0.1 Å, and hollows of different stacking aren't told apart. Wavenumbers are with the slab held still, so by the reduced mass the stretch of a bond to one of its atoms is too low, by up to about half where that atom is much the lighter.", "search": "The learned potential PET-MAD relaxed 112 starts, which were made by docking it at random sites. It then tried 64 changes to the lowest. Another learned potential relaxed 144 more starts. DFT relaxed 5 of the proposed structures.", "known_errors": ["Against 9 binding energies of H, O and small molecules on Ru, Rh and Ir, derived from measurements, the mean absolute error was 0.33 eV (29% of the mean size) in rev-vdW-DF2, 0.49 (43%) in r²SCAN+rVV10, 0.33 (29%) in optB88-vdW and 0.29 (25%) in RPBE. In rev-vdW-DF2, all of them were too strong. RPBE's error is mostly that of NH₃ and two alkanes, which it binds too weakly or not at all. In rev-vdW-DF2, 7 differences between them of over 0.2 eV (0.61 on average) were 25% off, and 100% had the right sign. So rev-vdW-DF2 missed our pass mark (0.2 eV and 25%, with differences under 50% off and 85% right in sign). Trends between faces are barely tested. No measured case had a halogen, a precursor or a large ligand, or was on Mo or a compound.", "A random 75 early fragments were searched again, about three times as hard and from another seed. In rev-vdW-DF2 that found a state over 0.1 eV lower (3% of a mean formation energy) in 6 of them, by at most 0.8 eV. The larger ones among them had had about 50 to 65 starts on PET-MAD, where later ones have 112."], "formation_energy_eV": {"reaction": "3 CH4(g) → CH2CC* + 5 H2(g)", "rev-vdW-DF2": 4.28, "r²SCAN+rVV10": 4.55, "optB88-vdW": 4.38, "RPBE": 5.23, "range": "0.95 eV, 21% of their mean size (0.27 eV without RPBE)", "signs": "agree"}, "in_rev-vdW-DF2": {"bonded": "C to 2 Co and 1 Si; C to 1 Co and 1 Si; C to 1 Co", "bonds_to_the_slab_Å": {"C1–Co(s)": [1.81, 2.27], "C1–Si(s)": [2.01], "C2–Si(s)": [2.06], "C2–Co(s)": [2.06], "C3–Co(s)": [2.03]}, "own_bonds_Å": {"C1–C2": 1.36, "C2–C3": 1.42, "C3–H4": 1.09, "C3–H5": 1.1}, "bader_charge_e": -1.2, "bader_charges_e": {"C1": -0.63, "C2": -0.59, "C3": -0.09, "H4": 0.05, "H5": 0.05}, "work_function_eV": {"clean": 4.79, "with_it": 4.71}, "d_band_centre_of_the_bonded_atoms_when_clean_eV": -1.15, "largest_move_of_a_slab_atom_Å": 0.27, "wavenumbers_cm-1": "96 242 259 299 356 424 551 642 849 942 978 1388 1543 2989 3067", "poses_and_their_eV_above_it_on_the_structures_mesh": [["C to 2 Co and 1 Si; C to 1 Co and 1 Si; C to 1 Co", 0.0], ["C to 2 Co and 2 Si; C to 2 Co; C to 1 Co", 0.01], ["C to 2 Co and 1 Si (×2); C to 1 Si", 0.13], ["C to 2 Co and 1 Si; C to 1 Co and 1 Si; C to 1 Co", 0.18], ["C to 2 Co and 2 Si; C to 1 Co", 0.31]], "structure_Å": "C1 0.00 0.00 1.10; C2 -0.96 0.94 1.30; C3 -1.76 1.90 1.97; H4 -2.50 1.52 2.68; H5 -1.28 2.84 2.27; Co(s) 0.15 1.26 -0.79; Si(s) -1.54 -0.44 -0.11; Co(s) 0.75 -1.23 -0.01; Co(s) -2.32 1.82 0.02"}, "run_times": ["a search for a fragment's poses with the learned potential PET-MAD (101 atoms): 497 s on 16 vCPUs (AMD EPYC).", "relaxations with a learned potential, and not DFT (101 atoms): 16 s on one shared H100.", "rev-vdW-DF2 relaxation of a slab, 6 runs (96 to 101 atoms): 26 to 145 s each on 16 vCPUs (AMD EPYC).", "rev-vdW-DF2 single point on a slab, with a search for lower electronic states, 4 runs (96 to 101 atoms): 18 to 703 s each on 16 vCPUs (AMD EPYC).", "r²SCAN+rVV10 single point on a slab, with a search for lower electronic states, 2 runs (96 to 101 atoms): 124 to 173 s each on 16 vCPUs (AMD EPYC).", "optB88-vdW single point on a slab, with a search for lower electronic states, 2 runs (96 to 101 atoms): 42 to 44 s each on 16 vCPUs (AMD EPYC).", "RPBE single point on a slab, with a search for lower electronic states, 2 runs (96 to 101 atoms): 36 to 46 s each on 16 vCPUs (AMD EPYC).", "rev-vdW-DF2 force constants of an adsorbate by finite differences in the DFT code (101 atoms): 621 s on 16 vCPUs (Intel Xeon)."]}